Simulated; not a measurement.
{"film": "amorphous In–Zn oxide (In:Zn = 5:1)", "defect": "an oxygen vacancy", "method": "Plane-wave PAW DFT in VASP 6.6.1, with the potentials In_d, Ga_d_GW, Zn, O and H, at 450 eV, in a periodic amorphous cell of about 72 metal atoms, made self-consistent at the one k-point (¼, ¼, ¼). Each run begins with a rough one in PBEsol, which in a charged cell gives a BRMIX warning, as it starts from neutral atoms. Every run is a single point at a structure that r²SCAN relaxed in our DFT code, in a cell that a learned potential had quenched. A defect's structure is a minimum from a search about one site. It needn't be the lowest there, nor its charge the stable one. The cell has one defect for about 100 O, and a uniform background cancels any charge. Its O are matched to the perfect film's by the least movement, which also names any vacant site, and a distance from the defect is from the nearest of that site and its H. r²SCAN and LAK are meta-GGAs, and HSE06 is a screened hybrid. A hyperfine coupling, as ESR or ENDOR sees it, is between the cell's one unpaired electron and a nucleus, with the atoms at rest, scalar relativity and no spin–orbit coupling. It has an isotropic (Fermi contact) part and a dipolar one, and its principal values include both. The core's polarisation is included for O, and left out for the metals. The nuclear g-factors are 5.586 for ¹H, −0.758 for ¹⁷O, 1.231 for ¹¹⁵In, 1.344 for ⁶⁹Ga and 0.350 for ⁶⁷Zn, from PySCF's table. An atom's spin is that within its own sphere, so the atoms' spins add up to less than one, and H's small sphere holds only about 37% of a neutral H atom's. The spread is the share of the atoms over which the spin lies, by the participation ratio of their spins' sizes. The pattern's standard deviation is that in field of all the ESR lines together, resolved splittings included, from the couplings of all the cell's In, Ga and H, taken as those isotopes, over all directions, at a g of 2 and in a much greater field. It isn't one line's width, and where one nucleus gives most of it, ESR may see separate lines. In, Ga and Zn count as bonded to O within 2.65, 2.35 and 2.5 Å, and to H within 2.45, 2.2 and 2.25, and H to O within 1.3.", "film's_making": "The film is modelled by 7 cubic, periodic and stoichiometric cells of 174 atoms, with no surface and no hydrogen of their own. A learned potential cooled each from a melt, at 30 K/ps from 1,900 to 700 K, at no pressure. Most compositions were cooled more slowly, but those like this one then tend to crystallise. 1 more of this film's cells was dropped for beginning to crystallise. r²SCAN relaxed the cells to zero pressure, though a cube keeps a shear stress of about 1 GPa, and aged them: it put a vacancy (neutral, and +2) or a proton at each O, or a hydride beside each metal atom, relaxed, undid that and relaxed again, and kept any form that was over 0.04 eV lower with no O–O or metal–metal bond. A wider search can still find lower ones. A sputtered or ALD film isn't made so, and its structure may differ.", "known_errors": "Such a form is almost never the stable one, and many sites have none. Of about 2,100, 99% lay over the mean of the two neighbouring charges in HSE06, and a neutral H atom by 1.7 to 3.2 eV. In eight small radicals in r²SCAN, each element's largest principal values were on average within 3% of those of PySCF with all electrons. In another, whose spin lies in a p orbital of O, r²SCAN's isotropic part there was 50% too large, and HSE06's 4%. At a Zn with spin in its d shell, the core's term that is left out can exceed the isotropic coupling. In six defects' cells in r²SCAN, four k-points moved the largest isotropic coupling by at most 3%, though in three the gap closed, so a larger cell, which wasn't tried, might not hold the electron so. LAK's and HSE06's values are at r²SCAN's structure, and would differ at their own. No second code has repeated a film.", "lab_check": "Against the largest principal values at ten nuclei, of interstitial Zn in ZnSe, H in CaF₂, muonium in MgO and the radicals ZnH, GaO and InO, HSE06's median miss was 5%, with eight within 30%, which passes our bars of 15% and three quarters. r²SCAN's was 5%, and LAK's 6%. But the only Ga and In among them, in GaO and InO, were 46 and 68% too small in HSE06, 30 and 44% in r²SCAN, and 10 and 12% in LAK. We found no measured coupling of a vacancy, or in a film.", "series": "Hyperfine couplings: oxygen vacancies in amorphous In–Zn oxide (In:Zn = 5:1)", "cell": {"name": "cell 6, site 158", "atoms_with_no_defect": "In60 Zn12 O102", "side_Å": 13.24, "film's_density_g/cm³": 6.63}, "charge": "+1", "metals_about_the_vacant_site_in_the_perfect_film": "InZn2", "atoms_within_4_Å_of_the_defect_or_described_below,_by_their_numbers_in_this_cell,_xyz_in_Å": "the vacant site: 0.00 0.00 0.00; Zn 62: -1.61 0.04 -0.77; In 15: -0.29 1.23 1.49; Zn 61: 0.99 -1.97 0.64; O 130: 1.72 -1.94 -1.17; O 131: 1.21 1.76 -1.88; O 114: -0.66 -2.68 1.08; O 148: -1.91 -1.48 -1.85; O 129: 0.04 3.03 0.40; O 75: 1.88 1.60 1.81; O 125: -0.61 -0.49 2.98; O 83: -2.09 1.74 -1.46; In 54: 2.20 -0.25 -2.21; O 149: 3.27 0.58 -0.48; O 104: -2.45 1.79 1.72; O 166: 2.67 -1.67 1.50; In 30: 2.50 2.57 -0.23; O 139: -3.63 -0.09 -0.13; In 25: -0.50 3.29 -1.59; In 56: -1.94 -3.27 -0.53; In 49: 3.41 0.20 1.74; In 6: 0.31 -0.99 4.87; In 12: 0.30 5.06 0.89", "about_this_form": ["In r²SCAN this form's highest filled level lies over the conduction edge or within 0.6 eV of it, so in a larger cell the band may take its electrons."], "electrons": "one more than O²⁻, OH⁻, H⁻ and H₂ need", "spin's_spread": {"r²SCAN": 0.061, "LAK": 0.056, "HSE06": 0.049}, "atom_with_the_most_spin_in_its_sphere": {"r²SCAN": "In 15", "LAK": "In 15", "HSE06": "In 15"}, "nuclei,_which_are_any_H_and_the_atoms_with_the_most_spin_or_contact_density": [{"nucleus": "¹¹⁵In of atom 15", "neighbours": "O at 2.12, 2.18, 2.22, 2.25 and 2.30 Å; nearest metal Zn at 2.88 Å", "from_the_defect_Å": 1.95, "in_the_perfect_film": "O at 2.03, 2.12, 2.16, 2.23, 2.24 and 2.35 Å; nearest metal In at 3.07 Å", "moved_from_there_Å": 0.09, "spin_in_s,_p_and_d": {"r²SCAN": "0.069 0.061 0.010", "LAK": "0.075 0.069 0.008", "HSE06": "0.085 0.065 0.011"}, "isotropic_coupling_MHz": {"r²SCAN": 2068, "LAK": 2054, "HSE06": 2336}, "principal_values_MHz": {"r²SCAN": [1997, 2002, 2206], "LAK": [1977, 1981, 2203], "HSE06": [2257, 2262, 2489]}}, {"nucleus": "⁶⁷Zn of atom 62", "neighbours": "O at 1.89, 1.90 and 2.12 Å; nearest metal In at 2.88 Å", "from_the_defect_Å": 1.79, "in_the_perfect_film": "O at 1.87, 1.90, 1.91 and 2.20 Å; nearest metal In at 3.08 Å", "moved_from_there_Å": 0.22, "spin_in_s,_p_and_d": {"r²SCAN": "0.048 0.053 0.007", "LAK": "0.052 0.057 0.006", "HSE06": "0.050 0.054 0.006"}, "isotropic_coupling_MHz": {"r²SCAN": 218, "LAK": 223, "HSE06": 217}, "principal_values_MHz": {"r²SCAN": [206, 210, 236], "LAK": [211, 215, 244], "HSE06": [206, 209, 236]}}, {"nucleus": "¹⁷O of atom 104", "neighbours_(and_how_many_O_each_metal_has)": "In at 2.18 Å (5 O), In at 2.19 Å (6 O), In at 2.25 Å (5 O), In at 2.42 Å (6 O)", "from_the_defect_Å": 3.49, "in_the_perfect_film": "In at 2.17 Å (6 O), In at 2.19 Å (5 O), In at 2.24 Å (6 O), In at 2.43 Å (6 O)", "moved_from_there_Å": 0.03, "spin_in_s,_p_and_d": {"r²SCAN": "0.004 0.050 0.000", "LAK": "0.004 0.050 0.000", "HSE06": "0.005 0.050 0.000"}, "isotropic_coupling_MHz": {"r²SCAN": -35.2, "LAK": -36.3, "HSE06": -36.5}, "principal_values_MHz": {"r²SCAN": [-25.6, -25.7, -54.2], "LAK": [-27.3, -27.4, -54.2], "HSE06": [-26.8, -26.8, -55.9]}}, {"nucleus": "¹⁷O of atom 125", "neighbours_(and_how_many_O_each_metal_has)": "In at 2.16 Å (6 O), In at 2.17 Å (5 O), In at 2.30 Å (5 O), In at 2.34 Å (6 O)", "from_the_defect_Å": 3.08, "in_the_perfect_film": "In at 2.15 Å (6 O), In at 2.15 Å (5 O), In at 2.30 Å (6 O), In at 2.35 Å (6 O)", "moved_from_there_Å": 0.05, "spin_in_s,_p_and_d": {"r²SCAN": "0.006 0.039 0.000", "LAK": "0.006 0.042 0.000", "HSE06": "0.006 0.039 0.000"}, "isotropic_coupling_MHz": {"r²SCAN": -50.0, "LAK": -50.4, "HSE06": -53.0}, "principal_values_MHz": {"r²SCAN": [-42.5, -42.7, -64.8], "LAK": [-42.9, -43.1, -65.1], "HSE06": [-45.2, -45.4, -68.4]}}, {"nucleus": "¹¹⁵In of atom 6", "neighbours": "O at 2.09, 2.11, 2.12, 2.15 and 2.17 Å; nearest metal In at 3.13 Å", "from_the_defect_Å": 4.98, "in_the_perfect_film": "O at 2.10, 2.11, 2.12, 2.15 and 2.15 Å; nearest metal In at 3.14 Å", "moved_from_there_Å": 0.04, "spin_in_s,_p_and_d": {"r²SCAN": "0.003 0.002 0.001", "LAK": "0.002 0.002 0.001", "HSE06": "0.002 0.002 0.001"}, "isotropic_coupling_MHz": {"r²SCAN": 76.5, "LAK": 63.7, "HSE06": 66.7}, "principal_values_MHz": {"r²SCAN": [73.8, 74.3, 81.4], "LAK": [60.9, 61.3, 68.9], "HSE06": [63.9, 64.3, 71.9]}}, {"nucleus": "¹¹⁵In of atom 12", "neighbours": "O at 2.01, 2.11, 2.12, 2.14 and 2.21 Å; nearest metal In at 3.15 Å", "from_the_defect_Å": 5.15, "in_the_perfect_film": "O at 2.00, 2.09, 2.12, 2.15 and 2.21 Å; nearest metal In at 3.16 Å", "moved_from_there_Å": 0.02, "spin_in_s,_p_and_d": {"r²SCAN": "0.002 0.002 0.001", "LAK": "0.002 0.002 0.001", "HSE06": "0.002 0.002 0.001"}, "isotropic_coupling_MHz": {"r²SCAN": 62.3, "LAK": 56.7, "HSE06": 60.9}, "principal_values_MHz": {"r²SCAN": [59.6, 60.1, 67.2], "LAK": [53.9, 54.3, 61.9], "HSE06": [58.1, 58.5, 66.1]}}], "ESR_pattern's_standard_deviation_mT": {"whole": {"r²SCAN": 213.1, "LAK": 211.4, "HSE06": 240.3}, "without_the_nucleus_that_adds_most": {"r²SCAN": 15.9, "LAK": 12.8, "HSE06": 13.5}}, "run_times": ["r²SCAN single point with spin, and hyperfine couplings, in VASP (173 atoms): 2,468 s on 16 vCPUs (AMD EPYC).", "LAK single point with spin, and hyperfine couplings, in VASP (173 atoms): 1,963 s on 16 vCPUs (Intel Xeon).", "HSE06 single point with spin, and hyperfine couplings, in VASP (173 atoms): 2,442 s on 32 vCPUs (Intel Xeon)."]}